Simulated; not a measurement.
{"formula": "Bi2MgTiO6", "space_group": "P4mm", "property": "refractive index and optical absorption", "method": {"name": "r²SCAN with spin–orbit coupling, by independent particles, with the shift that would give HSE06's gap without the coupling, and without excitons, local fields or phonons", "program": "dft", "known_error": "In our tests it missed 15 measured gaps of compounds of Tl, Pb or Bi by 0.4 eV on average, mostly too low, and eight refractive indices were 4% too high."}, "notes": ["Each transition is smeared by 0.1 eV, which limits how well an onset is placed.", "The onsets share the error of HSE06's gap. In our tests on 25 oxides of early transition metals to which it gave 2 to 4 eV, HSE06 missed the measured gap, mostly an edge of absorption, by 0.4 eV on average, and was usually too wide.", "The remaining notes are on the crystal's structure and ground state.", "The gap in r²SCAN is typically 20 to 30% too narrow, by our tests.", "With spin–orbit coupling a gap in r²SCAN is usually too narrow, so it needn't be nearer the real one than the gap without."], "caution": "Some of these results are doubtful; see the notes after them.", "values": {"refractive_index_at_long_wavelengths": 2.41, "electronic_permittivity": 5.8, "refractive_index_at_589_nm": 2.56, "refractive_index_at_589_nm_by_polarisation": {"across c": 2.66, "along c": 2.37}, "birefringence_at_long_wavelengths": 0.205, "birefringence_at_589_nm": 0.283, "abbe_number": null, "onset_of_direct_absorption_at_1_per_μm_eV": 2.96, "onset_above_band_gap_eV": 0.9, "onset_of_direct_absorption_at_10_per_μm_eV": 3.19, "direct_absorption_at_589_nm_per_μm": 0, "efficiency_of_an_ideal_solar_cell_0.5_μm_thick_by_direct_absorption_percent": 3.1}, "structure": {"cell": {"a": 5.28, "c": 4.769}, "sites": [["Bi", "2c", 0.5, 0, 0], ["Mg", "1a", 0, 0, 0.4279], ["Ti", "1b", 0.5, 0.5, 0.4216], ["O", "1a", 0, 0, 0.8353], ["O", "1b", 0.5, 0.5, 0.7924], ["O", "4d", 0.2574, 0.2574, 0.2838]], "relaxed_in": "r²SCAN", "starting_structure": "a calculated one from the Alexandria database"}, "ground_state": {"method": "r²SCAN", "program": "dft", "energy_above_hull_meV_per_atom": 63, "magnetic_order": "none"}, "notes_on_the_results": {"notes": ["Every transition is moved up by 0.63 eV, which without the coupling would make the least direct gap 3.39 eV, as in HSE06. The coupling narrows r²SCAN's least direct gap by 0.43 eV, to 2.33 eV, which the shift makes 2.96 eV. It narrows r²SCAN's band gap by 0.28 eV, and the same change turns the 2.34 eV in HSE06 into 2.06 eV.", "Some polarisation reaches 1 per μm at 2.96 eV, and at 3.10 eV all of them do, a spread of 0.14 eV. By axis, it is first reached at 2.96 eV across c and 3.10 eV along c.", "Up to 10 eV, the mean ε₂, smoothed by 0.1 eV, has peaks of 4.1 at 4.0 eV, 6.6 at 5.6 eV, 7.4 at 6.7 eV and 7.3 at 7.9 eV.", "The mean index rises by 0.1537 from 656 to 486 nm, for an Abbe number of 10.2, which doesn't count, since with phonons the crystal would absorb some of that light across its indirect gap.", "Sunlight (AM1.5G) offers 13.4 mA/cm² above the band gap of 2.06 eV, of which a film 500 nm thick on a mirror, with no reflection at its front, absorbs 2.0 by direct transitions. With only the radiative loss of a perfect absorber with that gap, a film's efficiency would be 3.1%. With so indirect a gap a real film also absorbs with a phonon's help, as silicon does, and could be far more efficient.", "Without the coupling, by the same functional and shift, absorption would reach 1 per μm at 3.39 eV, which is 1.05 eV above its band gap of 2.34 eV; the index at 589 nm would be 2.46; a film's efficiency would be 1.1%.", "The remaining notes are on the crystal's structure and ground state.", "Another structure of this formula, one from the Materials Project in space group R3, lies 49 meV per atom below the crystal."]}, "run_times": {"this_property": ["r²SCAN single point, 2 runs (10 atoms): 9 s (72 k-points) and 20 s (288 k-points) on 4 vCPUs (Intel Xeon).", "HSE06 single point with band energies (10 atoms, 5×5×5 k-mesh, bands at 5 k-points): 24 s on 16 vCPUs (Intel Xeon).", "r²SCAN+SOC single point with band energies (10 atoms, 72 k-points, with a search for the band edges over many further k-points): 19 s on 16 vCPUs (Intel Xeon).", "r²SCAN+SOC single point with independent-particle optics (10 atoms, 128 k-points, 16,000-point k-mesh for the optics, 158 bands): 16 min on 16 vCPUs (Intel Xeon).", "r²SCAN single point with independent-particle optics (10 atoms, 128 k-points, 16,000-point k-mesh for the optics, 79 bands): 1.9 min on 16 vCPUs (Intel Xeon).", "r²SCAN single point with independent-particle optics (10 atoms, 128 k-points, 79 bands, k·p interpolation between the k-points): 55 s on 4 vCPUs (Intel Xeon).", "Together these used 4.9 vCPU-hours."]}}